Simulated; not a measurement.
{"formula": "DyAs", "space_group": "Fm-3m", "property": "relaxed structure and ground state", "method": {"name": "r²SCAN0", "program": "our DFT code", "in_general": "The crystal is relaxed with density functional theory in our DFT code, a plane-wave PAW code, using r²SCAN0, a hybrid of r²SCAN with a quarter of exact exchange, with spin. DFT starts from a learned potential's guess (PET-MAD or PET-OMat) where that lies near the starting structure, and from the starting structure too where the guess goes far. A few collinear magnetic orders are tried wherever a moment survives, and the relaxation keeps the starting symmetry unless such an order lowers it. All this is at 0 K, for perfectly ordered crystals, without zero-point energy, spin–orbit coupling, a Hubbard U or long-range dispersion forces. Here r²SCAN relaxes each crystal first and searches its magnetic orders. r²SCAN0 then relaxes it again on a coarser k-mesh, and its energy is corrected to the usual mesh by the change that r²SCAN shows between the two. In HSE06, where we tested it, that leaves an error of about 2 meV per atom in an insulator, and up to 20 in a metal. Where both functionals give a crystal no moments and a gap of over 0.15 eV, and r²SCAN shows that the coarser mesh displaces its structure, that is corrected in the same way.", "caveats": ["Holding 4f in the core can leave false steps in formation energy against La and Lu, which keep it in the valence. We haven't measured them in r²SCAN0. A frozen 4f shell overstates the lanthanides' contraction. In our r²SCAN tests against measured cells, insulators' volumes were typically 2% too large with Pr or Nd and 1 to 2% too small with Dy to Tm, against 0.5% too large with Y, La or Lu.", "Our PAW files hold the 4f electrons of Dy in the core, as those of a trivalent ion, so its 4f moments and levels are left out unless a method treats that shell by name."]}, "notes": ["Dy is calculated as trivalent, with its 4f electrons held in the core, so their moment and levels are left out. Its PAW file is pslibrary's, regenerated by Quantum ESPRESSO 7.5's atomic code with an added f projector that was set by agreement with VASP.", "Holding 4f in the core can leave false steps in formation energy against La and Lu, which keep it in the valence. We haven't measured them in r²SCAN0. A frozen 4f shell overstates the lanthanides' contraction. In our r²SCAN tests against measured cells, insulators' volumes were typically 2% too large with Pr or Nd and 1 to 2% too small with Dy to Tm, against 0.5% too large with Y, La or Lu.", "r²SCAN0 began from r²SCAN's result, and ran on a coarser k-mesh. Its energy is corrected to the usual mesh by the change that r²SCAN shows between the two, which in a metal leaves it uncertain by 5 to 20 meV per atom."], "structure": {"cell": {"a": 5.799}, "sites": [["Dy", "4a", 0, 0, 0], ["As", "4b", 0.5, 0.5, 0.5]], "relaxed_in": "r²SCAN0", "starting_structure": "a measured one from the Crystallography Open Database", "before_relaxation": {"space_group": "Fm-3m", "cell": {"a": 5.78}, "sites": [["Dy", "4a", 0, 0, 0], ["As", "4b", 0.5, 0.5, 0.5]]}}, "values": {"volume_Å3_per_atom": 24.38, "density_g_per_cm3": 8.09, "formation_energy_eV_per_atom": -1.918, "band_gap_eV": 0.0, "magnetic_order_without_4f_moments": "none"}, "measured": ["Measured at an unlisted temperature: a = 5.780 Å (Wyckoff, Crystal Structures, volume 1, 1963; COD 9008623). The relaxed volume is 1.0% larger."], "notes_on_the_results": {"notes": ["Relaxed DyAs: space group Fm-3m, 2 atoms in the primitive cell, 24.38 Å³ per atom, 8.09 g/cm³", "Neighbours: Dy has 6 As at 2.90 Å [DyAs₆ octahedron]. As has 6 Dy at 2.90 Å.", "Formation energy: −1.918 eV per atom, from hcp Dy (space group P6_3/mmc, with weak ferromagnetic 5d moments in r²SCAN0) and grey As (space group R-3m).", "Magnetism: no moments. Dy's 4f moment is left out, since its 4f electrons are held in the core. No lower state with moments came from a search in r²SCAN.", "r²SCAN had relaxed the crystal to 24.42 Å³ per atom.", "Band gap (r²SCAN0): none, so it is a metal."]}, "run_times": {"this_calculation": ["Our DFT code, r²SCAN single point, 6 runs (2 atoms): from 2 s (10×10×10 k-mesh, light settings) to 8 s (10×10×10 k-mesh, spin-polarised, light settings) on 4 vCPUs (Intel Xeon), summing to 28 s.", "Our DFT code, r²SCAN relaxation, 2 runs (2 atoms, 4 steps): 13 s (12×12×12 k-mesh) and 16 s (16×16×16 k-mesh) on 4 vCPUs (Intel Xeon).", "Our DFT code, r²SCAN0 relaxation (2 atoms, 1,024 k-points, 4 steps): 3.1 min on 16 vCPUs (Intel Xeon).", "Together these used 53 vCPU-minutes."]}}